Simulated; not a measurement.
{"formula": "BaHfF6", "space_group": "R-3m", "property": "band gap under pressure", "method": {"name": "r²SCAN, from cells of slightly less and more volume with the shape and atoms relaxed, at 0 K", "program": "dft", "known_error": "In our tests of r²SCAN on nine mostly stiff crystals without moments, the gap's dE/d ln V was on average 1.0 eV from the measured one and its dE/dP 7 meV per GPa, though a soft crystal's error per GPa can be many times that."}, "notes": ["The slopes leave out spin–orbit coupling, which can change them.", "The remaining notes are on the crystal's structure and ground state.", "The gap of a halide in r²SCAN is typically 25 to 35% too narrow, by our tests."], "caution": "Some of these results are doubtful; see the notes after them.", "values": {"gap_slope_with_pressure_meV_per_GPa": 16.4, "gap_slope_with_log_volume_eV": -0.91, "least_direct_gap_slope_with_log_volume_eV": -0.91, "hydrostatic_bulk_modulus_GPa": 55.7}, "structure": {"cell": {"a": 7.537, "c": 7.525}, "sites": [["Ba", "3a", 0, 0, 0], ["Hf", "3b", 0, 0, 0.5], ["F", "18h", 0.1204, 0.8796, 0.6643]], "relaxed_in": "r²SCAN", "starting_structure": "a calculated one from the Alexandria database"}, "ground_state": {"method": "r²SCAN", "program": "dft", "energy_above_hull_meV_per_atom": 36, "band_gap_eV": 7.83, "band_gap_with_spin_orbit_eV": 7.82, "magnetic_order": "none"}, "notes_on_the_results": {"notes": ["With 2% less and more volume (steps of 0.02 in ln V), and the shape and atoms relaxed, the pressure changes by +1.18 and −1.05 GPa, which is a bulk modulus of 55.7 GPa. Each 1% of volume changes a by 0.32% and c by 0.37%.", "The r²SCAN gap changes by +17 meV when squeezed and by −20 meV when stretched, so dE/d ln V is −0.91 eV and dE/dP is 16.4 meV per GPa.", "The gap stays direct, so the least direct gap has nearly the same slope.", "A slope of under 1 eV in the volume is within the method's error, so even its sign is unsure.", "The remaining notes are on the crystal's structure and ground state.", "The crystal lies 36 meV per atom above another structure of this formula, one built by analogy with a form of BaZrF₆, in space group P2_1/c."]}, "run_times": {"this_property": ["r²SCAN relaxation in a fixed cell, 5 runs (8 atoms, 320 k-points): from 11 s (1 step) to 21 s (3 steps) on 4 vCPUs (Intel Xeon), summing to 85 s.", "r²SCAN single point with band energies, 3 runs (8 atoms, 108 k-points): from 12 s (bands at 28 k-points) to 13 s (bands at 42 k-points) on 4 vCPUs (Intel Xeon), summing to 37 s.", "Together these used 8.1 vCPU-minutes."]}}